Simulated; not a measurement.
{"series": "Guests making the same hops into vacancies of amorphous Cu₅₀Zr₅₀, in which only the guest changes", "guest": "K", "host": "amorphous Cu₅₀Zr₅₀", "what": "One K atom on a site of Cu or Zr, hopping into a vacancy of that site's element beside it. A real glass needn't diffuse by vacancies, which can close up, above all when it's warm.", "method": "Plane-wave PAW DFT in our DFT code, in neutral cells at the host's own lattice, with a Gaussian smearing of 0.1 eV and no vibrational terms. r²SCAN relaxed the atoms to about 0.025 eV/Å, and ran climbing-image elastic bands to 0.06, at the one k-point (¼, ¼, ¼) and without the program's default test that a top has only one unstable direction. Its energies are single points with a search for lower electronic states, on a shifted 2×2×2 mesh, with a smooth cutoff centred on 510 eV, and are extrapolated to no smearing. PBEsol and RPBE have the same structures, scaled to the host's volume in that functional, with no relaxation or search of their own, so a very low barrier can come out negative. They start from r²SCAN's state, or for a foreign guest from V to Ni afresh, with a moment on it.", "search": "The learned potential PET-MAD-S 1.6 tried 96 random vacancies, each with up to three of its nearest like atoms. 54 stayed open at both ends of a hop with a barrier, and each took its easiest such hop. r²SCAN ran 12 of them for the host's own atom, and these are among those that it confirmed. So they aren't a fair sample of all its sites, and probably favour that atom over a guest. A guest starts from that atom's band. The potential also relaxed three bowed paths for it, and r²SCAN ran the lowest that went another way, if that was about as low. Other neighbours' hops, and the vacancy's way back round the guest, weren't tried.", "definitions": "The substitution energy is that of exchanging a host atom for the guest, with both elements as reservoirs. It and the binding count from any lower state to which the host relaxed once its atom was put back (host_settled_by_eV). A vacancy's formation energy is against its own element too. The binding is positive where the guest makes the vacancy cheaper to form. The barrier is the path's top over its start. The activation over the host's own atom is the guest's barrier, less that atom's on the same hop and less the binding. An element's reference is its crystal, relaxed in each functional: body-centred cubic K; face-centred cubic Cu; hexagonal close-packed Zr. A rate is (kT/h) exp(−barrier/kT), with that prefactor assumed, for a guest that is already at the start. It ignores the hop back, and so is no rate of diffusion. Neighbours lie within 0.45 Å of the sum of the two covalent radii. Charges and volumes are Bader's, and are null where the program warned of unstable basins at or beside the guest, and for Be, whose charges proved erratic. Moments are Hirshfeld's, and in a host that is otherwise no magnet a small one on the cell alone may be an artefact. atoms_near lists those within 3.6 Å of the guest, by their x, y and z from it in Å. band is at the one k-point, and gives each image's distance of the guest from its start in Å, and its energy in eV. Of the other bands, an unfinished one was usually stopped as too high, so its top is no saddle, and one to no well ends under 0.05 eV below its top. band's_warnings are the program's own codes. estimated_change_at_a_relaxed_volume_eV comes from the pressures and the bulk modulus, and isn't included in any value.", "lab_check": "This missed its check. In 14 cases in glasses of metals alone, changes between guests in the main method's mean activation over the host's own atom were set against those in measured activation energies of diffusion (Hahn et al., 1987; Dörner and Mehrer, 1991; Sharma et al., 1994; Faupel et al., 2003). They were off by a mean of 0.28 eV, or 99% of their measured size, and 3 of the 6 over 0.3 eV had the right sign. No barrier, binding, substitution energy or vacancy's energy was checked by itself.", "known_errors": "Sites differ, and one guest's barriers in one host scatter by a median 60% of their mean. A missed path leaves a barrier too high. Twice as many bowed paths from another seed moved 48 barriers by a mean of 0.000 eV (0.0% of their mean size). Going from the one k-point to the mesh moved 1309 barriers of voids and vacancies by a mean of 0.05 eV (5% of their mean size), and a 3×3×3 mesh then moved 16 voids' barriers by a mean of 0.02 eV (1% of their mean size). VASP's r²SCAN, on the same structures, differed from 23 barriers by a mean of 0.005 eV (0.5% of their mean size). The test of a top's order left 13 voids' barriers unchanged, 12 of them in metallic glasses. Three more, in trial cells of nitrides, gave no comparison, as the repeat found a lower start. No larger cell was tried.", "the_host": {"cells": "3 periodic cells with no surface, chosen from four or five for a low energy and no strong Bragg peak, though so small a cell can be partly ordered or demixed. Learned potentials quenched them from the melt (NEP89, under 1 GPa, at about 1 and 6 K/ps). The learned PET-MAD-S 1.6 annealed each briefly and kept whichever of 530 or more local disturbances, swaps of unlike atoms among them, lowered it, and r²SCAN relaxed it to about zero stress. Such a glass can still settle further, and a deposited film can be more porous, less pure or crystalline.", "atoms_in_a_cell": {"Cu": 50, "Zr": 50}, "in_r²SCAN_without_spin": {"density_g_cm3": 7.39, "one_cell's_rough_bulk_modulus_GPa": 120, "states_at_the_Fermi_level_per_eV_and_atom": 0.82}}, "over_the_hops": {"on_Cu_sites": {"substitution_energy_eV": {"count": 3, "mean": {"r²SCAN": 4.23, "PBEsol": 4.19, "RPBE": 4.21}, "r²SCAN's_range": [3.14, 5.08], "r²SCAN's_standard_error": 0.57, "methods'_agreement_beyond_0.05_eV": {"on_each_member's_sign": {"agree": 3, "disagree": 0}, "on_each_pair's_order": {"agree": 3, "disagree": 0}}}, "binding_to_the_vacancy_eV": {"count": 1, "mean": {"r²SCAN": 0.15, "PBEsol": 0.18, "RPBE": 0.03}, "methods'_agreement_beyond_0.05_eV": {"on_each_member's_sign": {"agree": 0, "disagree": 0, "too_close_to_tell": 1}}}, "barrier_eV": null, "activation_over_the_host's_own_atom_eV": null}, "on_Zr_sites": {"substitution_energy_eV": {"count": 1, "mean": {"r²SCAN": 3.42, "PBEsol": 3.37, "RPBE": 3.34}, "methods'_agreement_beyond_0.05_eV": {"on_each_member's_sign": {"agree": 1, "disagree": 0}}}, "binding_to_the_vacancy_eV": null, "barrier_eV": null, "activation_over_the_host's_own_atom_eV": null}}, "hops": [{"hop": 1, "cell": 1, "between_sites_of": "Cu", "no_barrier": "From both sites the guest relaxed to within 1 Å of one place, so it makes no hop between them.", "left_the_site": "With no vacancy beside it, the guest slid 1.4 Å off the site.", "doubts": ["At the start, the guest lies over 1 Å from its place in the hop of the host's own atom."], "substitution_energy_eV": {"r²SCAN": 3.14, "PBEsol": 3.16, "RPBE": 3.03}, "binding_to_the_vacancy_eV": {"r²SCAN": 0.15, "PBEsol": 0.18, "RPBE": 0.03}, "barrier_of_the_host's_own_atom_eV": {"r²SCAN": 0.57, "PBEsol": 0.59, "RPBE": 0.5}, "vacancy's_formation_energy_with_no_guest_eV": {"r²SCAN": 0.63, "PBEsol": 0.57, "RPBE": 0.49}, "in_r²SCAN": {"with_no_vacancy": {"distance_from_the_site_Å": 1.4, "neighbours": {"Cu": {"count": 11, "shortest_Å": 2.84, "mean_Å": 3.33}, "Zr": {"count": 7, "shortest_Å": 2.91, "mean_Å": 3.33}}, "charge_e": 0.56, "volume_Å³": 16.2, "moment_μB": 0.0}, "at_the_start": {"neighbours": {"Cu": {"count": 9, "shortest_Å": 2.85, "mean_Å": 3.3}, "Zr": {"count": 8, "shortest_Å": 2.91, "mean_Å": 3.38}}, "charge_e": 0.54, "volume_Å³": 16.1, "moment_μB": 0.0, "cell's_moment_μB": 0.6}}}, {"hop": 2, "cell": 1, "between_sites_of": "Zr", "no_barrier": "From both sites the guest relaxed to within 1 Å of one place, so it makes no hop between them.", "no_binding": "The guest's places with and without the vacancy are 2.2 Å apart, so the difference between two sites would count as binding.", "doubts": ["At the start, the guest lies over 1 Å from its place in the hop of the host's own atom."], "substitution_energy_eV": {"r²SCAN": 3.42, "PBEsol": 3.37, "RPBE": 3.34}, "barrier_of_the_host's_own_atom_eV": {"r²SCAN": 0.26, "PBEsol": 0.25, "RPBE": 0.29}, "vacancy's_formation_energy_with_no_guest_eV": {"r²SCAN": 2.32, "PBEsol": 2.31, "RPBE": 2.01}, "in_r²SCAN": {"with_no_vacancy": {"distance_from_the_site_Å": 0.2, "neighbours": {"Cu": {"count": 7, "shortest_Å": 2.89, "mean_Å": 3.03}, "Zr": {"count": 8, "shortest_Å": 3.05, "mean_Å": 3.36}}, "charge_e": 0.55, "volume_Å³": 15.6, "moment_μB": 0.0, "cell's_moment_μB": 1.5}, "at_the_start": {"neighbours": {"Cu": {"count": 8, "shortest_Å": 2.9, "mean_Å": 3.28}, "Zr": {"count": 6, "shortest_Å": 3.13, "mean_Å": 3.55}}, "charge_e": 0.64, "volume_Å³": 18.0, "moment_μB": 0.0, "atoms_near": "Cu 1.40 2.37 -0.91; Cu -0.77 2.80 0.50; Cu -0.22 -2.50 1.67; Zr 1.81 -2.50 -0.51; Zr -1.98 0.82 2.39; Cu 0.59 -1.12 -2.98; Cu -1.54 0.26 -2.90; Cu 1.32 1.11 -3.02; Zr 3.36 0.24 -1.27"}}}, {"hop": 3, "cell": 2, "between_sites_of": "Cu", "no_barrier": "Beside this guest, a host atom (Zr) moved into the vacancy, so the guest doesn't make this hop.", "no_binding": "The vacancy didn't stay open beside this guest.", "substitution_energy_eV": {"r²SCAN": 4.47, "PBEsol": 4.44, "RPBE": 4.53}, "barrier_of_the_host's_own_atom_eV": {"PBEsol": 1.83}, "vacancy's_formation_energy_with_no_guest_eV": {"PBEsol": 1.41, "RPBE": 1.33}, "host_settled_by_eV": {"r²SCAN": 0.03}, "in_r²SCAN": {"with_no_vacancy": {"distance_from_the_site_Å": 0.7, "neighbours": {"Cu": {"count": 4, "shortest_Å": 2.87, "mean_Å": 3.18}, "Zr": {"count": 9, "shortest_Å": 2.92, "mean_Å": 3.19}}, "charge_e": null, "moment_μB": 0.0, "cell's_moment_μB": 0.3}, "at_the_start": {"neighbours": {"Cu": {"count": 5, "shortest_Å": 2.58, "mean_Å": 2.96}, "Zr": {"count": 11, "shortest_Å": 2.8, "mean_Å": 3.54}}, "charge_e": null, "moment_μB": 0.0, "cell's_moment_μB": 2.1}}}, {"hop": 4, "cell": 3, "between_sites_of": "Cu", "no_barrier": "From both sites the guest relaxed to within 1 Å of one place, so it makes no hop between them.", "no_binding": "The guest's places with and without the vacancy are 1.7 Å apart, so the difference between two sites might count as binding.", "doubts": ["At the start, the guest lies over 1 Å from its place in the hop of the host's own atom."], "substitution_energy_eV": {"r²SCAN": 5.08, "PBEsol": 4.98, "RPBE": 5.07}, "barrier_of_the_host's_own_atom_eV": {"r²SCAN": 0.12, "PBEsol": 0.07, "RPBE": 0.08}, "in_r²SCAN": {"with_no_vacancy": {"distance_from_the_site_Å": 0.3, "neighbours": {"Cu": {"count": 7, "shortest_Å": 2.68, "mean_Å": 3.24}, "Zr": {"count": 7, "shortest_Å": 2.82, "mean_Å": 3.08}}, "charge_e": 0.39, "volume_Å³": 14.9, "moment_μB": 0.0, "cell's_moment_μB": 2.0}, "at_the_start": {"neighbours": {"Cu": {"count": 7, "shortest_Å": 3.03, "mean_Å": 3.37}, "Zr": {"count": 9, "shortest_Å": 2.92, "mean_Å": 3.36}}, "charge_e": null, "moment_μB": 0.0, "cell's_moment_μB": 0.1}}}], "run_times": ["r²SCAN relaxations and elastic bands in our DFT code, for a hop into a vacancy, 6 runs (99 atoms): 17 to 100 s each on one H100.", "searches for lower electronic states, and single points in r²SCAN, PBEsol and RPBE, in our DFT code, 6 runs (99 to 100 atoms): 63 to 304 s each on one H200.", "a search for paths on the learned potential PET-MAD-S 1.6, 4 runs (99 atoms): 44 to 85 s each on 4 vCPUs (AMD EPYC).", "searches for lower electronic states, and single points in r²SCAN, PBEsol and RPBE, in our DFT code, 10 runs (99 to 100 atoms): 48 to 284 s each on one H100.", "r²SCAN relaxations in our DFT code, of a guest on the host's site, 4 runs (100 atoms): 254 to 487 s each on 8 vCPUs (AMD EPYC 9755).", "r²SCAN relaxations and elastic bands in our DFT code, for a hop into a vacancy, 2 runs (99 atoms): 30 to 34 s each on one H200.", "r²SCAN relaxation of an element's crystal in our DFT code, 3 runs (1 to 2 atoms): 8 to 12 s each on 8 vCPUs (AMD EPYC).", "PBEsol relaxation of an element's crystal in our DFT code, 3 runs (1 to 2 atoms): 7 to 8 s each on 8 vCPUs (AMD EPYC).", "RPBE relaxation of an element's crystal in our DFT code, 3 runs (1 to 2 atoms): 8 to 9 s each on 8 vCPUs (AMD EPYC)."]}